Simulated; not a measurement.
{"formula": "Y3RhZn2", "space_group": "Cmmm", "property": "electron–phonon coupling and superconductivity", "method": {"name": "Harmonic phonons and their coupling to the electrons by linear response in r²SCAN, without spin–orbit coupling, and then the isotropic Eliashberg equations, with an assumed μ* of 0.13, the conventional value (arXiv:cond-mat/9604124), which we take at the phonons' root mean square energy", "program": "dft", "known_error": "In our tests on 39 superconductors it gave 0.3 to 5.5 times the measured transition temperature, and typically 1.3 times, on 20 its λ was typically 1.5 times the value inferred from experiment, and a few metals that hardly superconduct, or don't, got transitions of up to 12 K."}, "notes": ["The mesh of phonons stands for a supercell 13 Å wide. The electrons' smearing of 0.4 eV, with which the phonons were calculated, can hide a weak charge-density wave. For the sums over the Fermi surface, the phonons and their coupling were interpolated onto a much denser mesh.", "With an eighth of the points on the mesh for the Fermi surface, λ comes out within 1%, and the transition within 0.1 K. The full mesh's density of states is within 3% of the converged one. The phonons' own mesh wasn't refined. At q = (0, 0, 0.5), q = (0, 1, 0), q = (0.5, 0.5, 0) and q = (0.5, 0.5, 0.5) in the reciprocal axes of the cell that is given, where a distortion would double the primitive cell, the phonons are merely interpolated, so an instability there could be missed.", "A transition temperature of zero means that none was found down to 0.1 K.", "Our own script gets the gap at 0 K, which is Δ and not 2Δ, from the isotropic transition by Mitrović's fit, the coherence length from that gap, and the penetration depth from λ and the plasma energy, as means over directions for a crystal without defects."], "caution": "Some of these results are doubtful; see the notes after them.", "structure": {"cell": {"a": 4.957, "b": 14.875, "c": 7.045}, "sites": [["Y", "4k", 0, 0, 0.2437], ["Y", "8n", 0, 0.3303, 0.2397], ["Rh", "4i", 0, 0.164, 0], ["Zn", "2b", 0.5, 0, 0], ["Zn", "2c", 0.5, 0, 0.5], ["Zn", "4j", 0, 0.1662, 0.5]], "relaxed_in": "r²SCAN", "starting_structure": "a guess, made by putting other elements into another crystal's structure, and relaxing or resizing it with learned potentials"}, "values": {"electron_phonon_coupling_lambda": 0.39, "lambda_by_the_element_that_moves": {"Y": 0.18, "Rh": 0.07, "Zn": 0.14}, "three_lowest_branches_share_of_lambda_percent": 18, "most_strongly_coupled_share_of_the_zone_that_gives_half_of_lambda_percent": 47, "superconducting_temperature_K": 0.18, "superconducting_temperature_at_other_mu_star_K": {"0.10": 0.45, "0.16": 0}, "superconducting_temperature_anisotropic_K": 0.21, "superconducting_temperature_by_mcmillans_formula_K": 0.21, "superconducting_temperature_by_allen_and_dynes_formula_K": 0.21, "superconducting_gap_meV": 0.028, "london_penetration_depth_nm": 68, "coherence_length_nm": 2300, "sommerfeld_coefficient_with_phonon_enhancement_mJ_per_K2_per_mol_of_formula_units": 11, "states_of_both_spins_at_fermi_level_per_eV_per_atom": 0.54, "plasma_energy_eV": 3.4, "root_mean_square_fermi_speed_1e6_m_per_s": 0.42, "coupling_weighted_logarithmic_mean_phonon_energy_meV": 12, "coupling_weighted_root_mean_square_phonon_energy_meV": 14, "lambda_times_mean_square_phonon_energy_meV2": 75, "phonon_energy_below_which_half_of_lambda_lies_meV": 11, "highest_phonon_energy_meV": 24}, "ground_state": {"method": "r²SCAN", "program": "dft", "energy_above_hull_meV_per_atom": 7, "magnetic_order": "none"}, "notes_on_the_results": {"notes": ["The anisotropic transition temperature is from equations that let the gap vary over the Fermi surface, and follow the density of states away from the Fermi level. At a quarter of that temperature, the middle 90% of the states at the Fermi level have gaps of 0.022 to 0.041 meV, a spread of 62% of their mean. With a transition under 1 K, that spread is unsure, and isn't among the values.", "The remaining notes are on the crystal's structure and ground state.", "Learned potentials relaxed some other structures of this formula and put them higher, and DFT didn't calculate them, so one may still be lower."]}, "run_times": {"this_property": ["r²SCAN single point (12 atoms, 48 k-points): 15 s on 4 vCPUs (Intel Xeon).", "r²SCAN single point (12 atoms, 360 k-points): 10 s on 16 vCPUs (Intel Xeon).", "r²SCAN relaxation (12 atoms, 144 k-points, 2 steps): 8 s on 16 vCPUs (Intel Xeon).", "r²SCAN DFPT electron–phonon coupling with its ground state, Boltzmann resistivity and Eliashberg equations (12 atoms, 162 k-points, 6-point q-mesh, 3,072-point fine k- and q-mesh): 85 min on 60 vCPUs (Intel Xeon).", "Together these used 85 vCPU-hours."]}}